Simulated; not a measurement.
{"material": "amorphous SiO₂/largely crystalline HfO₂ with an oxide layer of Dy, at 3.6×10¹⁴ cations/cm²", "family": "thinner and thicker dipole layers between amorphous silica and largely crystalline hafnia", "design": {"dopant": "Dy", "codopant": null, "share": 50, "cations": 4}, "added_cations_1e14_per_cm2": {"Dy": 3.63}, "method": "Learned potentials made this structure. NEP89 quenched the two films, and PET-MAD relaxed them, and then, with every mass set to 25 u, melted the middle of the stack at 5000 K, held it at 3200 K for 4.5 ps, cooled it to 1400 K in 9 ps and then to 100 K, and relaxed it. r²SCAN in our DFT code at 500 eV (PAW, Γ point, dipole correction) then relaxed it for up to 12 steps, towards 0.12 eV/Å. Atoms tagged 0 stayed where the potentials put them, and those tagged 2 moved as one body. The undoped stacks' and crystalline oxides' values were calculated beforehand in our DFT code, with the same PAW files. A threshold shift is the vacuum step of a blank, which is the same stack with a layer of HfO₂, less this stack's. The learned potential is poor for open 4f shells, so it melted Y in place of Dy, and only the DFT relaxation tells the two apart. There Dy is trivalent, with its 4f electrons held in the core, so their levels are left out of the gap. The blank's layer has as many cations as this one. What HSE06 adds to the blank is taken from a blank with eight. No cell was tested for whether bonds still join the silica to the hafnia.", "check_against_measurements": "At this dose the method failed its check. With La, Al and Y, mean shifts from the blank were 0.165 V off, where predicting no shift gives 0.166, though the three came out in the measured order. From the stack with no layer, which wasn't the check's zero, they were 0.05 V off. The measured values were interpolated or scaled from other doses, and the other elements and quantities are unchecked at this one. Measured with Dy alone, in other stacks: about −0.25 V from a 1 nm cap, of which an unknown share reached the interface (Van Elshocht et al., Journal of Vacuum Science and Technology B 27, 209, 2009).", "limits": "There is no silicon channel, gate metal or fixed charge, and the layer was put at the interface by hand. The potentials have no explicit long-range electrostatics. PET-MAD's energies favour large dipoles more than r²SCAN's do, so it probably exaggerates differences between layers. The slab's free faces can set its gap. The melt's height is fixed by an assumed volume for each oxide, which the added thickness mostly repeats.", "note": "This is one small glass. Its step scatters from glass to glass by 0.6 to 1.2 V, depending on the layer, so only the mean of many is a prediction. A state's shares are as our DFT code divides it among the atoms, and another division would give other shares.", "caution": "Some of these results are doubtful; see the notes after them.", "zero_of_the_shifts": "The blank only adds HfO₂ to HfO₂, which should shift nothing, yet its vacuum step lies 0.21 ± 0.05 V from that of the stack with no layer, for an unknown cause. So the zero of these shifts is unsure by about that much, and those from the blank were mostly more negative than the measured ones. This layer's mean shift is negative from the blank and positive from the stack with no layer, so the calculation doesn't show which way it moves a threshold.", "threshold_shift_of_all_cells_V": {"mean": -0.096, "standard_error": 0.072, "cells": 127, "mean_from_the_stack_with_no_layer": 0.116}, "r2SCAN": {"vacuum_step_hafnia_less_silica_eV": -1.8, "slab_gap_eV": 3.7, "highest_filled_state_shares": {"O": 0.94, "Si": 0.03, "Hf": 0.0, "Dy": 0.02}, "lowest_empty_state_shares": {"O": 0.4, "Si": 0.0, "Hf": 0.6, "Dy": 0.0}, "threshold_shift_V": 0.813, "largest_force_left_eV_per_angstrom": 0.104, "dopants": {"Dy": {"effective_coordination_number": 5.25, "oxygen_bond_angstrom": 2.26, "share_of_its_oxygens_on_Si": 0.39, "share_of_its_oxygens_on_Hf": 0.72}}, "Si_O_Si_bridges": 41, "oxygens_on_one_Si": 14, "O_O_bonds": 0}, "structure_from_the_learned_potentials": {"cell_angstrom": [10.5, 10.5, 28.0], "elements": "O O Si O O O O O O Si Si O Si Si Si O O O Si O O O Si O O O Si Si O O Si O O O Si O Si O O Si O O O O O Si O Si O Si Si O O Si Si Si O O O O O Si O O O O Si Si O O O O Hf Hf O Hf O O Hf O Hf O O Hf Hf O Hf O Hf O O O O O O Hf O O O O O Hf O Hf O O Hf Hf O O Hf O O O O O O O O O Hf O O O O Hf O O Hf Hf Hf O O Hf O Hf Hf O O O O O Hf O Dy O Dy O O O O O Dy Dy", "tags": "1000010001111101010001000001111010010001110111011001110010010001001010101112121211112221212222111111221111212121222121221211221211112222222211221111111111", "positions_angstrom": [[5.291, 4.409, 10.337], [2.27, 1.735, 8.57], [4.449, 5.534, 6.372], [8.019, 7.15, 5.38], [8.524, 3.012, 6.604], [0.362, 5.019, 10.791], [5.318, 6.712, 5.631], [0.569, 9.319, 8.82], [6.514, 10.289, 7.87], [2.692, 0.698, 9.852], [3.265, 7.024, 11.837], [5.988, 8.485, 10.0], [0.979, 4.134, 15.372], [0.758, 0.167, 12.492], [6.81, 8.898, 8.687], [7.818, 4.943, 13.73], [5.598, 1.404, 6.007], [8.335, 9.109, 9.336], [6.651, 0.181, 6.272], [6.735, 7.722, 7.577], [9.37, 0.597, 8.023], [1.732, 10.059, 13.623], [8.494, 4.187, 7.717], [1.124, 5.967, 8.495], [9.398, 8.479, 7.07], [2.342, 7.92, 7.348], [1.857, 1.486, 6.982], [9.592, 3.882, 10.398], [4.049, 1.096, 10.59], [3.798, 5.545, 12.243], [8.214, 4.379, 15.207], [7.057, 4.287, 8.417], [4.182, 2.995, 12.251], [2.818, 5.676, 6.278], [5.484, 4.293, 8.762], [1.582, 2.66, 15.678], [4.62, 2.615, 6.505], [8.17, 0.663, 5.835], [8.886, 5.684, 7.3], [6.061, 8.044, 11.569], [9.941, 9.628, 12.266], [6.565, 6.506, 11.815], [1.88, 10.378, 6.75], [4.478, 8.074, 12.0], [9.537, 2.45, 11.023], [1.716, 5.468, 9.913], [4.791, 5.529, 7.967], [3.986, 4.249, 11.287], [6.95, 9.012, 12.504], [1.972, 9.331, 7.983], [1.638, 6.504, 7.029], [1.236, 4.787, 13.926], [10.402, 1.384, 13.185], [7.903, 5.732, 12.267], [9.27, 1.555, 6.7], [6.573, 7.714, 5.958], [2.54, 6.797, 10.377], [0.367, 1.914, 6.423], [4.869, 4.063, 5.772], [9.796, 3.887, 15.268], [4.868, 2.918, 8.106], [9.285, 6.987, 6.418], [3.149, 9.836, 8.975], [8.368, 4.766, 11.062], [9.59, 3.572, 8.745], [6.321, 9.27, 5.485], [4.891, 1.528, 11.934], [9.541, 9.507, 8.326], [1.542, 0.478, 11.041], [3.066, 2.214, 6.185], [2.729, 4.225, 10.2], [0.346, 6.641, 6.027], [5.006, 4.645, 18.445], [8.477, 4.751, 18.497], [9.899, 9.759, 15.354], [3.162, 0.83, 21.083], [4.986, 8.33, 16.631], [8.411, 9.921, 20.604], [6.607, 7.158, 16.785], [6.66, 7.516, 22.618], [3.179, 7.107, 17.083], [7.294, 8.572, 18.028], [3.275, 8.407, 18.647], [1.344, 8.974, 15.262], [10.161, 6.077, 21.094], [3.157, 4.703, 22.568], [8.415, 3.413, 22.191], [6.832, 3.466, 18.46], [4.913, 8.664, 22.188], [4.936, 5.85, 16.861], [1.413, 7.193, 20.802], [4.91, 1.948, 20.798], [4.912, 7.196, 20.8], [3.159, 9.954, 22.551], [10.46, 7.519, 14.518], [8.376, 10.156, 18.453], [3.192, 0.57, 18.816], [7.972, 5.434, 16.458], [10.276, 0.094, 18.869], [1.463, 5.172, 16.552], [10.16, 7.516, 22.617], [3.162, 6.076, 21.094], [5.121, 0.632, 16.494], [1.616, 9.646, 18.458], [7.883, 0.255, 14.07], [1.207, 8.1, 17.264], [6.661, 6.08, 21.092], [6.508, 2.016, 17.103], [10.165, 2.263, 22.611], [2.856, 7.702, 15.264], [8.412, 8.667, 22.189], [7.427, 2.998, 15.531], [8.416, 4.672, 20.612], [1.416, 1.947, 20.792], [1.407, 9.919, 20.604], [4.63, 3.049, 17.234], [6.664, 9.959, 22.56], [7.29, 8.044, 15.104], [4.917, 9.92, 20.605], [10.166, 4.705, 22.569], [1.143, 4.556, 18.482], [3.162, 2.26, 22.618], [6.642, 5.985, 18.864], [9.923, 3.522, 18.077], [4.907, 4.669, 20.612], [4.911, 3.412, 22.193], [10.089, 5.922, 19.013], [6.662, 4.706, 22.562], [2.964, 1.812, 17.034], [8.81, 8.79, 13.904], [0.472, 6.35, 13.056], [2.192, 2.925, 18.375], [8.41, 7.196, 20.8], [10.163, 0.828, 21.085], [6.661, 2.266, 22.614], [1.412, 8.663, 22.189], [6.661, 0.83, 21.086], [3.164, 7.513, 22.62], [10.161, 9.957, 22.56], [8.413, 1.947, 20.798], [1.981, 7.472, 12.678], [3.121, 5.616, 18.812], [1.414, 3.412, 22.19], [1.412, 4.668, 20.609], [9.545, 1.396, 15.195], [9.042, 6.87, 12.536], [4.992, 9.718, 18.343], [4.716, 0.592, 13.234], [6.439, 1.636, 11.534], [8.203, 0.886, 16.924], [6.671, 0.704, 18.935], [1.937, 0.037, 16.618], [5.767, 9.893, 14.547], [8.363, 0.877, 11.882]]}, "structure_after_r2SCAN": {"cell_angstrom": [10.5, 10.5, 28.0], "elements": "O O Si O O O O O O Si Si O Si Si Si O O O Si O O O Si O O O Si Si O O Si O O O Si O Si O O Si O O O O O Si O Si O Si Si O O Si Si Si O O O O O Si O O O O Si Si O O O O Hf Hf O Hf O O Hf O Hf O O Hf Hf O Hf O Hf O O O O O O Hf O O O O O Hf O Hf O O Hf Hf O O Hf O O O O O O O O O Hf O O O O Hf O O Hf Hf Hf O O Hf O Hf Hf O O O O O Hf O Dy O Dy O O O O O Dy Dy", "tags": "1000010001111101010001000001111010010001110111011001110010010001001010101112121211112221212222111111221111212121222121221211221211112222222211221111111111", "positions_angstrom": [[5.283, 4.419, 10.336], [2.27, 1.735, 8.57], [4.449, 5.534, 6.372], [8.019, 7.15, 5.38], [8.524, 3.012, 6.604], [0.39, 5.149, 10.768], [5.318, 6.712, 5.631], [0.569, 9.319, 8.82], [6.514, 10.289, 7.87], [2.734, 0.723, 9.807], [3.298, 7.08, 11.743], [5.904, 8.55, 9.945], [1.102, 4.21, 15.052], [0.778, 0.218, 12.325], [6.81, 8.898, 8.687], [7.929, 5.035, 13.466], [5.598, 1.404, 6.007], [8.329, 9.1, 9.332], [6.651, 0.181, 6.272], [6.735, 7.722, 7.577], [9.37, 0.597, 8.023], [1.78, 10.069, 13.392], [8.494, 4.187, 7.717], [1.124, 5.967, 8.495], [9.398, 8.479, 7.07], [2.342, 7.92, 7.348], [1.857, 1.486, 6.982], [9.589, 4.036, 10.35], [4.072, 1.153, 10.55], [3.822, 5.618, 12.216], [8.34, 4.466, 14.926], [7.057, 4.287, 8.417], [4.158, 3.041, 12.268], [2.818, 5.676, 6.278], [5.484, 4.293, 8.762], [1.67, 2.726, 15.371], [4.62, 2.615, 6.505], [8.17, 0.663, 5.835], [8.886, 5.684, 7.3], [6.021, 8.151, 11.51], [9.941, 9.725, 12.072], [6.518, 6.616, 11.73], [1.88, 10.378, 6.75], [4.461, 8.166, 11.997], [9.459, 2.71, 11.152], [1.784, 5.505, 9.884], [4.791, 5.529, 7.967], [3.982, 4.288, 11.295], [6.946, 9.14, 12.373], [1.972, 9.331, 7.983], [1.638, 6.504, 7.029], [1.346, 4.868, 13.612], [10.48, 1.442, 13.04], [7.912, 5.903, 12.06], [9.27, 1.555, 6.7], [6.573, 7.714, 5.958], [2.724, 6.794, 10.228], [0.367, 1.914, 6.423], [4.869, 4.063, 5.772], [9.92, 4.0, 14.977], [4.868, 2.918, 8.106], [9.285, 6.987, 6.418], [3.149, 9.836, 8.975], [8.364, 5.032, 10.786], [9.59, 3.572, 8.745], [6.321, 9.27, 5.485], [4.881, 1.591, 11.905], [9.541, 9.507, 8.326], [1.529, 0.556, 10.904], [3.066, 2.214, 6.185], [2.712, 4.221, 10.226], [0.346, 6.641, 6.027], [5.121, 4.734, 18.11], [8.619, 4.848, 18.163], [9.987, 9.822, 15.192], [3.291, 0.955, 20.735], [5.105, 8.434, 16.289], [8.541, 10.046, 20.256], [6.709, 7.229, 16.515], [6.789, 7.641, 22.269], [3.317, 7.203, 16.776], [7.371, 8.691, 17.722], [3.416, 8.519, 18.328], [1.403, 8.987, 15.009], [10.29, 6.202, 20.746], [3.287, 4.828, 22.22], [8.544, 3.538, 21.842], [6.95, 3.581, 18.146], [5.042, 8.789, 21.84], [5.057, 5.938, 16.538], [1.542, 7.318, 20.454], [5.039, 2.073, 20.449], [5.041, 7.32, 20.451], [3.288, 10.078, 22.203], [10.493, 7.57, 14.305], [8.499, 10.247, 18.12], [3.322, 0.682, 18.486], [8.102, 5.534, 16.16], [10.402, 0.208, 18.514], [1.589, 5.244, 16.23], [10.289, 7.64, 22.269], [3.291, 6.201, 20.746], [5.207, 0.739, 16.228], [1.747, 9.748, 18.135], [7.976, 0.337, 13.925], [1.326, 8.166, 17.003], [6.79, 6.205, 20.743], [6.616, 2.124, 16.808], [10.294, 2.388, 22.263], [2.938, 7.734, 14.957], [8.541, 8.792, 21.841], [7.56, 3.093, 15.255], [8.546, 4.797, 20.263], [1.545, 2.072, 20.444], [1.536, 10.044, 20.256], [4.755, 3.162, 16.898], [6.793, 10.084, 22.212], [7.392, 8.083, 14.853], [5.046, 10.045, 20.257], [10.295, 4.83, 22.22], [1.278, 4.633, 18.15], [3.291, 2.385, 22.269], [6.767, 6.096, 18.523], [10.05, 3.596, 17.768], [5.036, 4.794, 20.264], [5.04, 3.537, 21.844], [10.215, 6.021, 18.665], [6.791, 4.831, 22.214], [3.11, 1.885, 16.695], [8.88, 8.888, 13.717], [0.446, 6.399, 12.811], [2.359, 3.032, 18.033], [8.539, 7.321, 20.452], [10.293, 0.953, 20.736], [6.791, 2.391, 22.265], [1.541, 8.788, 21.841], [6.791, 0.955, 20.738], [3.293, 7.638, 22.272], [10.29, 10.082, 22.211], [8.542, 2.072, 20.45], [1.913, 7.539, 12.405], [3.244, 5.732, 18.481], [1.543, 3.537, 21.842], [1.541, 4.793, 20.261], [9.726, 1.486, 15.031], [9.034, 7.049, 12.32], [5.125, 9.822, 18.02], [4.692, 0.626, 13.169], [6.425, 1.746, 11.515], [8.28, 0.977, 16.627], [6.797, 0.82, 18.612], [2.051, 0.116, 16.3], [5.848, 9.926, 14.39], [8.358, 0.996, 11.792]]}, "notes_on_the_results": {"known_limit": "Where our DFT code holds a lanthanide's 4f shell in the core, it uses pslibrary's PAW files with an added f projector. That projector was set by agreement with VASP, so a repeat in VASP isn't wholly independent. "}, "run_times": ["melt and quench of 2 cells with the learned potential PET-MAD, 64 runs (154 atoms): 2,453 to 8,651 s each on 4 vCPUs (AMD EPYC, Intel Xeon).", "r²SCAN relaxation in our DFT code, 128 runs (154 atoms): 119 to 1,497 s each on 16 vCPUs (AMD EPYC, Intel Xeon).", "HSE06 single point in our DFT code, 4 runs (154 atoms): 420 to 805 s each on 16 vCPUs (AMD EPYC, Intel Xeon)."]}